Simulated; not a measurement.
{"film": "TiSi2", "face": "C49-TiSi₂(021)", "precursor": "TiF4", "co_reactants": ["SiH4", "H2"], "about": "A calculated cycle of thermal atomic layer deposition (ALD), in growth on one face of the film itself, so it says nothing of nucleation on another material. Its values are calculated, and use a measurement only where they say so. The precursor and the process may never have been tried, and volatility wasn't calculated. * marks an adsorbed species, (g) a gas and (s) a solid. Formulas show which atoms are joined, and no multiple bonds.", "caveat": "In rev-vdW-DF2's tests of this slab with Cl, CO and an adatom, a finer k-mesh than the energies' moved an energy of adsorption by up to 0.010 eV (0.7%), a wider cell (where the site was the same) by 0.01 eV (0.8%), and more held layers by 0.04 eV (3.3%), where the percentages are of those energies' mean size. By rev-vdW-DF2's static energies this ending would take up more Si even at the film's Si-poor limit, so a lone fragment here binds to a face that would probably be partly covered. The solid TiSi2 of a cycle's reactions is the usual form, against which this one's static energy is -0.015 eV an atom in rev-vdW-DF2. The film is taken to be this form of the crystal, though it may grow in another, or be amorphous.", "series": ["Thermal ALD on C49-TiSi₂(021) with SiH4 and then H2, in which the metal's precursor changes", "Thermal ALD on C49-TiSi₂(021) from TiF4, in which the co-reactant changes", "Thermal ALD from TiF4 and SiH4 and then H2, in which the film or its face changes"], "conditions": "TiF4 at 10 Pa for 2 s, then SiH4 at 100 Pa for 10 s, then H2 at 100 Pa for 10 s, each followed by 5 s in vacuum.", "method": {"slab": "The slab was cut from the crystal at rev-vdW-DF2's lattice (a = 3.537, b = 13.585, c = 3.572 Å), and is 8.6 Å thick, with its lowest 56% of atoms held and Si outermost. In rev-vdW-DF2 it had the lowest surface energy, by only 0.1%, of 34 endings of 9 low-index faces that aren't polar, each in its smallest cell, at chemical potentials midway between those of the film's equilibria with its two neighbouring solids.", "dft": "Plane-wave PAW DFT in our DFT code. Each adsorbed fragment and each step was calculated alone on a slab about 11 to 14 Å wide. Learned potentials proposed poses and paths, and rev-vdW-DF2 gave the structures and the adsorbates' harmonic vibrations. r²SCAN+rVV10, optB88-vdW and RPBE are single points on those. optB88-vdW is close kin to rev-vdW-DF2, so their agreement shows little. RPBE has no dispersion, and can leave a molecule unbound on those structures, which acts as a false barrier to its landing, so its kinetics means little for bulky precursors.", "network": "The steps were listed by rule: the loss of each ligand, the scissions of small fragments, chosen transfers of H and of ligands, and the ways to volatile products. A step outside that list may be faster. A metal complex or silane that any of our cycles doses is taken only in the pose in which it lands, even where a step makes it on the face. Some have a form that is lower by 0.2 to about 2 eV, so such a step can be far too slow.", "rates": "Harmonic transition-state theory, on the adsorbates' own modes less a saddle's lowest, with those under 50 cm⁻¹ raised to that, and ideal gases with their full entropy. There's no tunnelling, and equivalent paths count once. Diffusion and a molecule's landing in its adsorbed state are assumed to have no barrier. An atom joins or leaves a solid, with no barrier, as a bare adatom. On a flat face a lone one usually lies well above the solid, so the last ligand may leave more easily at a real step or island. A metal atom can also do so with one of the face's O, as at a kink, and in a further run with one halogen. Either can give etching, which may or may not be real. Where DFT's layers of a compound film's own elements, or of Al or Zn, gather into islands, atoms also pass straight between those and the solids, which can speed etching as well as growth, though a step's values are a lone adatom's. Other atoms first have to leave theirs.", "simulation": "Our own mean-field rate equations, with 15 sites a nm² and nothing fitted to measurements, ran from the clean face for up to 100 cycles. Residues can go on building up for thousands, so even a growth that isn't marked as still changing may later fall, or stop. By-products never return, one with a metal, Si or B but no C or H leaves no faster than its vapour pressure in that functional allows (where it isn't also a reactant, and the calculated solids and 100 Pa of O2 can make it up; RPBE's is often many powers of ten above the others', and can give false etching), and the face keeps its structure. In a cycle, residues stay on top and block the face, and a solid that their chemical potentials favour is only noted. The precursor was also run by itself, on the steps that all its cycles on this face share, and once more with its metal's carbides, nitrides, oxides and phosphides free to grow and one atomic layer of the film within reach. Any carbon of its own can also become graphite, with no barrier, in a third such run, and in no other. In those three its own O, and its N except on a nitride, are crowded as its other fragments are. No other solid has a surface of its own, so the model can miss the growth of an oxide that ends a real window. The cycles ended sooner only where they repeated exactly, or were very slow to integrate. Any others are marked as still changing if their deposit varied by over 5% plus 0.005 atoms a nm² in the last 30, unless they swing. A swing's mean can depend on the time steps. The metal and each calculated compound of the film's two elements can grow, with no barrier to nucleation or to mixing, though a bare metal atom reaches a compound only through its pure solid, and one atomic layer of the earlier film can react in each cycle, or in the whole of a reactant's run by itself. Many windows rest on that depth. Si or B that nothing takes up stays adsorbed, so its dose limits itself by assumption. Bare foreign adatoms that are under 1e-20 a site name no solid, unless the face also holds islands of them, or bare carbon chains.", "crowding": "A fragment's binding weakens as in DFT's layers of it, or of one with the same two or more atoms other than H, and steeply beyond the densest, which a small cell can make too sharp for a large ligand. Any other, and NH3, is raised by the layer's spreading pressure times its van der Waals footprint, and if it's volatile by at most its binding. Any attraction in DFT's layers is left out, unless single atoms gather into islands. A gas with a calculated vapour pressure counts as volatile above 1e-4 Pa, a sharp switch that can itself start or stop the growth. Only this cycle's own layers lend their curves, so another cycle on this face may crowd the same fragment differently. A molecule that may lie on top of the layer takes almost no room, so one that evaporates slowly can pile up past a layer. A metal complex's saddle is raised as its reactants are, and any other by the mean of its two sides. There are no hydrogen bonds between unlike species, so NH3 and H2O are hindered too much. In 5678 of our rev-vdW-DF2 calculations of a fragment or a saddle in a layer of another, made after this rule was chosen, the mean rise was 0.52 eV, and 0.80 eV by this rule, whose mean error was 0.50 eV (77% of the rises' mean size). 40% of those layers were of O, CO, Cl or F, and 75% on pure metals. A full layer can jam, since a step's products need their whole size in it, which can give a false lack of growth. Growth can be very sensitive to those sizes: making one residue 7% smaller cut one cycle's a hundredfold, and giving fragments that differ only in H their own sizes, in place of one, moved some onsets by over 200 K, in several functionals alike. The model also assumes that H crowds only H, that bare metal atoms crowd only each other, that a co-reactant's own O, N, halogen, Si, B, Al or Zn species crowd only each other (but for O beside a halide or oxide precursor), and that all the rest crowd each other. In DFT's layers those groups do crowd each other. The assumption stands in for a real layer's defects and for reactions on top of it, so the groups' amounts can add up to more than a real face holds. One further run has a single group."}, "checks_against_measurements": ["This model missed our pass mark against published processes (70% of each outcome right, and temperatures within 50 K, better than guessing their median and 75% in order). So did an earlier version, whose cases guided its changes. It ran at its own doses, on flat faces, and is fitted to no case, but wasn't built blind to any. Growth counted, self-limited or not, at any temperature that the paper tried, unless one foreign solid stayed favoured. The figures are rev-vdW-DF2's. Its new cases are too few for a pass. Of 6 processes that grew the metal, it grew it in 3, but all of those are just old cases with one more dose. In 6 that grew an oxide or a nitride, it grew no metal, but nothing else either. For 7 precursors, its temperatures of decomposition were a mean 219 K from the published ones (42% of the absolute temperature; +162 K with its sign), or 120 K (23%; +40 K) if their carbon can become graphite, against 85 K for guessing their median. Many of the published ones are only upper bounds, and one is disputed. On the old cases, which are no test of the changes, it grew the metal in 19 of the 24 that did (RPBE in 4, and rev-vdW-DF2 in 2 if every adsorbate crowds every other), and wrongly in 3 of the 11 that didn't. It was off by 78 K (16%; +58 K) in 18 lowest reported temperatures of growth, against 47 K for guessing, and by 267 K (50%; +255 K) in 8 of decomposition, or 126 K (24%; +37 K) with graphite, against 86 K. Temperatures outside 50 to 650 °C count as those ends, and without graphite 9 of the 15 precursors didn't decompose below 650 °C. Most of the processes that grew the metal burn the ligands of Ru, Rh or Ir, and none confirms the model's growth from a chloride, or of a silicide or an aluminide.", "The model also missed our pass mark on published processes for Co, Cu, Ni, Pt, W and four nitrides, with no silicide or aluminide among them. They were listed beforehand, but the model was then changed after runs on closely related cycles, and a few weren't calculated. In rev-vdW-DF2 it grew the metal in 13 of 15 that did (7 if every adsorbate crowds every other, and 4 in RPBE), though two of those were only a Cu precursor's own decomposition. The count stayed at 13 until more of nitrogen's steps were added, which made it 14, but that came after these results had been seen, so the gain is no test. It grew the metal in just 2 of 12 more that had been set aside as poorer tests. It grew a conducting nitride in 2 of 10 that did, and only from 450 °C. Of 28 that gave an oxide, another nitride or nothing, it wrongly grew the conductor in 11 (4 with that crowding), and nothing in 14. With O₂ or O₃ as the only co-reactant, all 12 processes of Co, Cu, Ni and W really gave oxides, but it gave the metal in 7. It was off by a mean 122 K (23% of the absolute temperature; +89 K with its sign) in 11 lowest reported temperatures of growth, most of all on the nitrides, against 79 K for guessing their median. In 11 temperatures of decomposition, many only bounds and none on Cu or Ni, it was off by 264 K (51%; +264 K), or 135 K (26%; +84 K) with graphite, against 66 K. Those figures count as 650 °C the 2 that didn't grow below that, and the 7 that didn't decompose (1 with graphite).", "Against the tabulated enthalpies of 26 whole reactions of 12 precursors (halides, carbonyls and RuO₄), for each molecule of precursor, the mean absolute error was 1.57 eV (47% of the mean size) in rev-vdW-DF2, 1.59 (47%) in r²SCAN+rVV10, 1.94 (57%) in optB88-vdW and 1.76 (52%) in RPBE. Every one was too far uphill in every method, so the methods' spread doesn't show this error. VASP repeated three of them in all but RPBE, and was a further 0.05 to 0.36 eV uphill (2% to 13% of the error). In rev-vdW-DF2, 93 differences between them of over 0.3 eV (5.1 on average) were 15% off, and 95% had the right sign. So rev-vdW-DF2 missed our pass mark (0.5 eV and 15%). For 3 that burn two precursors' ligands, the mean absolute error was 5.53 eV (8.9% of the mean size) in rev-vdW-DF2, 4.46 (7.1%) in r²SCAN+rVV10, 5.67 (9.1%) in optB88-vdW and 4.88 (7.8%) in RPBE. So rev-vdW-DF2 missed our pass mark (the same).", "Against 15 barriers of small molecules on Ru, Rh, Ir and NiAl, derived from measurements (three are those of functionals that match molecular beams, one of them RPBE), the mean absolute error was 0.41 eV (46% of the mean size) in rev-vdW-DF2, 0.50 (55%) in r²SCAN+rVV10, 0.35 (39%) in optB88-vdW and 0.16 (18%) in RPBE. On average rev-vdW-DF2 put the 7 from the gas 0.56 eV (77%) too low, the 5 splittings on the surface 0.29 eV (31%) too low and the 3 recombinations 0.28 eV (22%) too high. In rev-vdW-DF2, 29 differences between them of over 0.2 eV (0.87 on average) were 58% off, and 86% had the right sign. So rev-vdW-DF2 missed our pass mark (0.2 eV and 25%, with differences under 50% off and 85% right in sign). RPBE met it. Trends between faces are barely tested. No measured case had a halogen, a precursor or a large ligand, or was on Mo or a silicide.", "Against 9 binding energies of H, O and small molecules on Ru, Rh and Ir, derived from measurements, the mean absolute error was 0.33 eV (29% of the mean size) in rev-vdW-DF2, 0.49 (43%) in r²SCAN+rVV10, 0.33 (29%) in optB88-vdW and 0.29 (25%) in RPBE. In rev-vdW-DF2, all of them were too strong. RPBE's error is mostly that of NH₃ and two alkanes, which it binds too weakly or not at all. In rev-vdW-DF2, 7 differences between them of over 0.2 eV (0.61 on average) were 25% off, and 100% had the right sign. So rev-vdW-DF2 missed our pass mark (0.2 eV and 25%, with differences under 50% off and 85% right in sign). Trends between faces are barely tested. No measured case had a halogen, a precursor or a large ligand, or was on Mo or a compound."], "this_network": {"fragments": 25, "steps": {"with a saddle": 31, "with an estimated top": 3, "dropped, since a fragment of theirs falls apart by itself": 1}, "layers": 7}, "how_steps_are_given": "Each functional's list is the reaction energy and the barrier (electronic, in eV), and log10 of the rate constant per second at 200, 300 and 400 °C. All are for the bare face, and count from reactants that lie apart, so crowding changes them. A rate is the constant times each reactant's coverage, and a landing's is for one site at its dose's pressure. The bonds and the prefactor are rev-vdW-DF2's, and the prefactor goes with the electronic barrier at 300 °C. The lists of fastest steps rank only scissions, chosen transfers and desorption, and not additions or most other reverse steps, which may be faster.", "cycle": {"simulation": "rev-vdW-DF2's at 300 °C", "outcome": "self-limited growth", "its last cycle's balance for each Ti atom, to two figures, without traces but with side reactions, which an endless supply of gas can make huge": "TiF4(g) + 3.3 SiH4(g) → TiSi2(s) + 0.71 SiF4(g) + 0.58 SiF2(g) + 6.6 H2(g)", "route": "One closed route along that cycle's net flows, for one unit of TiSi2. Others run beside it, so its net reaction needn't be the balance. On balance this route takes up no H2.", "net": {"reaction": "TiF4(g) + 3 SiH4(g) → TiSi2(s) + SiF4(g) + 6 H2(g)", "electronic energy, and free energy at 200, 300 and 400 °C with each gas at 1 bar, in eV": {"rev-vdW-DF2": [-1.53, -2.93, -3.19, -3.46], "r²SCAN+rVV10": [-1.63, -3.02, -3.28, -3.56], "optB88-vdW": [-1.07, -2.46, -2.72, -3.0], "RPBE": [-0.51, -1.91, -2.17, -2.44]}, "agreement": "The functionals agree on the sign at 300 °C, where they differ by up to 1.11 eV, or 39% of its mean size.", "by_other_methods": {"about": "Enthalpy at 298 K, partly from measurement. The gases and the solid's free atoms are in each method, in Gaussians, with rev-vdW-DF2's vibrations. The atoms condense by their elements' measured enthalpies of sublimation (CRC Handbook, 2000), and a compound forms from its elements in rev-vdW-DF2. It has no spin–orbit coupling, whose lowering of a heavy atom would put deposition further downhill. No rate or simulation uses it. Against the tabulated enthalpies of 12 reductions of gaseous halides and oxides by H₂, the mean absolute error was 0.46 eV (20% of the mean size) in ωB97M-V, 0.55 (23%) in ωB97M(2) and 0.35 (15%) in CCSD(T). So ωB97M-V missed our pass mark (0.5 eV and 15%). On the 26 reactions by which the slabs' methods were checked, the mean absolute error was 0.72 eV (21% of the mean size) in ωB97M-V, 0.85 (25%) in ωB97M(2) and 0.32 (9.4%) in CCSD(T). On the 3 that burn ligands, the mean absolute error was 1.68 eV (2.7% of the mean size) in ωB97M-V, 1.68 (2.7%) in ωB97M(2) and 0.32 (2.1%) in CCSD(T) (on the 1 that gave a value). No scored case had Rh or Ir.", "enthalpy_at_25_°C_eV": {"CCSD(T)": -2.7, "ωB97M-V": -2.5, "ωB97M(2)": -2.28}}}, "doses": [{"dose": "TiF4", "sum": "2 TiSi2(s) + TiF4(g) → 3 TiSi(s) + SiF4(g)", "steps": [{"step": "TiF4(g) → TiF4*", "rev-vdW-DF2": [-0.27, 0.0, 3.9, 3.8, 3.7], "r²SCAN+rVV10": [-0.36, 0.0, 3.9, 3.8, 3.8], "optB88-vdW": [-0.37, 0.0, 3.9, 3.8, 3.8], "RPBE": [0.17, 0.17, -0.6, 0.0, 0.4]}, {"step": "TiF4* → TiF3* + F*", "rev-vdW-DF2": [-0.93, 0.18, 10.1, 10.4, 10.6], "r²SCAN+rVV10": [-1.22, 0.2, 9.9, 10.2, 10.5], "optB88-vdW": [-0.92, 0.14, 10.6, 10.8, 11.0], "RPBE": [-0.11, 0.5, 6.7, 7.6, 8.3], "bonds_at_the_saddle": "Ti–F 3.38 Å", "log10_prefactor": 12.0}, {"step": "TiF3* → TiF2* + F*", "rev-vdW-DF2": [0.23, 0.73, 5.2, 6.6, 7.5], "r²SCAN+rVV10": [0.26, 0.77, 4.7, 6.2, 7.2], "optB88-vdW": [0.27, 0.73, 5.2, 6.6, 7.5], "RPBE": [0.12, 0.6, 6.6, 7.7, 8.5], "bonds_at_the_saddle": "Ti–F 3.04 Å", "log10_prefactor": 13.0}, {"step": "TiF2* → TiF* + F*", "rev-vdW-DF2": [-0.01, 0.59, 7.2, 8.3, 9.1], "r²SCAN+rVV10": [-0.05, 0.6, 7.1, 8.2, 8.9], "optB88-vdW": [0.07, 0.65, 6.6, 7.8, 8.6], "RPBE": [-0.1, 0.39, 9.3, 10.0, 10.5], "bonds_at_the_saddle": "Ti–F 1.95 Å", "log10_prefactor": 13.5}, {"step": "TiF* → Ti* + F*", "rev-vdW-DF2": [0.89, 1.04, 1.2, 3.1, 4.5], "r²SCAN+rVV10": [0.84, 1.05, 1.1, 3.0, 4.4], "optB88-vdW": [0.91, 1.05, 1.1, 3.1, 4.4], "RPBE": [1.05, 1.05, 1.2, 3.1, 4.5], "bonds_at_the_saddle": "Ti–F 2.92 Å", "log10_prefactor": 12.3}, {"step": "Ti* → Ti(s)", "reaction_energy_eV": {"rev-vdW-DF2": 0.47, "r²SCAN+rVV10": 0.6, "optB88-vdW": 0.43, "RPBE": 0.49}}, {"step": "SiF4* → SiF4(g)", "rev-vdW-DF2": [0.19, 0.19, 13.0, 13.1, 13.1], "r²SCAN+rVV10": [0.22, 0.22, 12.9, 13.1, 13.1], "optB88-vdW": [0.26, 0.26, 12.5, 12.8, 13.0], "RPBE": [-0.06, 0.0, 13.0, 13.1, 13.1], "log10_prefactor": 14.8}, {"step": "SiF3* + F* → SiF4*", "note": "Its top is the highest of several saddles.", "rev-vdW-DF2": [0.45, 0.89, 2.6, 4.3, 5.4], "r²SCAN+rVV10": [0.52, 1.0, 1.5, 3.3, 4.6], "optB88-vdW": [0.43, 0.86, 2.9, 4.5, 5.6], "RPBE": [0.07, 0.89, 2.6, 4.3, 5.4], "bonds_at_the_saddle": "F–Si 1.73 Å", "log10_prefactor": 12.1}, {"step": "SiF2* + F* → SiF3*", "rev-vdW-DF2": [-0.12, 0.6, 6.4, 7.6, 8.3], "r²SCAN+rVV10": [-0.1, 0.79, 4.4, 5.9, 6.9], "optB88-vdW": [-0.2, 0.59, 6.5, 7.6, 8.4], "RPBE": [-0.2, 0.6, 6.4, 7.5, 8.3], "bonds_at_the_saddle": "Si–F 2.07 Å", "log10_prefactor": 12.8}, {"step": "TiSi2(s) → TiSi(s) + Si*", "times": "3", "reaction_energy_eV": {"rev-vdW-DF2": 0.1, "r²SCAN+rVV10": 0.0, "optB88-vdW": -0.03, "RPBE": 0.07}}, {"step": "1/2 Ti(s) + Si* → 1/2 TiSi2(s)", "times": "2", "reaction_energy_eV": {"rev-vdW-DF2": -0.81, "r²SCAN+rVV10": -0.82, "optB88-vdW": -0.71, "RPBE": -0.78}}, {"step": "Si* + F* → SiF*", "rev-vdW-DF2": [-0.23, 0.93, 2.8, 4.5, 5.7], "r²SCAN+rVV10": [-0.2, 1.13, 0.6, 2.7, 4.2], "optB88-vdW": [-0.15, 0.82, 3.9, 5.4, 6.5], "RPBE": [-0.35, 1.02, 1.9, 3.7, 5.1], "bonds_at_the_saddle": "F–Si 2.17 Å", "log10_prefactor": 12.7}, {"step": "SiF* + F* → SiF2*", "rev-vdW-DF2": [0.11, 0.88, 3.6, 5.2, 6.4], "r²SCAN+rVV10": [0.09, 1.04, 1.9, 3.8, 5.2], "optB88-vdW": [0.02, 0.87, 3.7, 5.3, 6.4], "RPBE": [-0.01, 0.83, 4.1, 5.6, 6.7], "bonds_at_the_saddle": "F–Si 1.85 Å", "log10_prefactor": 12.9}]}, {"dose": "SiH4", "sum": "3 TiSi(s) + 3 SiH4(g) → 3 TiSi2(s) + 6 H2(g)", "steps": [{"step": "SiH4(g) → SiH4*", "times": "3", "rev-vdW-DF2": [-0.22, 0.0, 5.0, 4.8, 4.7], "r²SCAN+rVV10": [-0.21, 0.0, 4.9, 4.8, 4.7], "optB88-vdW": [-0.21, 0.0, 4.9, 4.7, 4.6], "RPBE": [0.32, 0.32, -0.7, 0.1, 0.7]}, {"step": "SiH4* → SiH3* + H*", "times": "3", "rev-vdW-DF2": [-1.15, 0.08, 12.1, 12.1, 12.1], "r²SCAN+rVV10": [-1.35, 0.06, 12.3, 12.3, 12.3], "optB88-vdW": [-1.08, 0.15, 11.4, 11.5, 11.6], "RPBE": [-1.04, 0.13, 11.5, 11.7, 11.8], "bonds_at_the_saddle": "Si–H 1.80 Å", "log10_prefactor": 12.8}, {"step": "SiH3* → SiH2* + H*", "times": "3", "rev-vdW-DF2": [-0.03, 0.55, 7.9, 8.8, 9.4], "r²SCAN+rVV10": [-0.17, 0.63, 7.0, 8.1, 8.9], "optB88-vdW": [0.05, 0.58, 7.6, 8.6, 9.2], "RPBE": [0.04, 0.59, 7.4, 8.4, 9.1], "bonds_at_the_saddle": "Si–H 2.31 Å", "log10_prefactor": 13.6}, {"step": "SiH2* → SiH* + H*", "times": "3", "rev-vdW-DF2": [-0.49, 0.2, 11.7, 12.0, 12.3], "r²SCAN+rVV10": [-0.51, 0.33, 10.4, 10.9, 11.3], "optB88-vdW": [-0.42, 0.29, 10.8, 11.3, 11.6], "RPBE": [-0.53, 0.17, 12.0, 12.3, 12.5], "bonds_at_the_saddle": "Si–H 2.15 Å", "log10_prefactor": 13.8}, {"step": "SiH* → Si* + H*", "times": "3", "rev-vdW-DF2": [0.02, 0.42, 8.8, 9.5, 10.0], "r²SCAN+rVV10": [-0.03, 0.46, 8.4, 9.2, 9.7], "optB88-vdW": [-0.03, 0.39, 9.2, 9.8, 10.2], "RPBE": [0.08, 0.49, 8.1, 8.9, 9.5], "bonds_at_the_saddle": "Si–H 2.14 Å", "log10_prefactor": 13.2}, {"step": "TiSi(s) + Si* → TiSi2(s)", "times": "3", "reaction_energy_eV": {"rev-vdW-DF2": -0.1, "r²SCAN+rVV10": 0.0, "optB88-vdW": 0.03, "RPBE": -0.07}}, {"step": "2 H* → H2*", "times": "6", "note": "Its top is the highest of several saddles.", "rev-vdW-DF2": [0.77, 0.95, 3.6, 5.5, 6.8], "r²SCAN+rVV10": [0.99, 1.16, 1.5, 3.7, 5.3], "optB88-vdW": [0.72, 0.92, 4.0, 5.9, 7.1], "RPBE": [0.57, 0.84, 4.9, 6.5, 7.7], "bonds_at_the_saddle": "H–H 0.77 Å", "log10_prefactor": 13.9}, {"step": "H2* → H2(g)", "times": "6", "rev-vdW-DF2": [0.05, 0.05, 11.1, 11.0, 11.0], "r²SCAN+rVV10": [0.04, 0.04, 11.2, 11.1, 11.0], "optB88-vdW": [0.06, 0.06, 11.0, 10.9, 10.9], "RPBE": [-0.01, 0.0, 11.7, 11.5, 11.4], "log10_prefactor": 11.5}]}]}, "competing_reactions": {"fastest_steps_of_each_reactant_and_ligand": {"TiF4*": [{"step": "TiF4* → TiF4(g)", "rev-vdW-DF2": [0.27, 0.27, 12.7, 13.0, 13.1], "r²SCAN+rVV10": [0.36, 0.36, 11.7, 12.2, 12.5], "optB88-vdW": [0.37, 0.37, 11.6, 12.1, 12.4], "RPBE": [-0.17, 0.0, 13.0, 13.1, 13.1], "log10_prefactor": 15.4}, {"step": "TiF4* → TiF3* + F*", "values": "as above"}, {"step": "TiF4* + Si* → TiF3* + SiF*", "note": "Its top is the highest of several saddles.", "rev-vdW-DF2": [-1.16, 0.27, 8.9, 9.4, 9.7], "r²SCAN+rVV10": [-1.41, 0.2, 9.7, 10.0, 10.3], "optB88-vdW": [-1.07, 0.27, 9.0, 9.4, 9.8], "RPBE": [-0.46, 0.75, 3.8, 5.2, 6.1], "bonds_at_the_saddle": "Ti–F 1.91 Å, F–Si 2.05 Å", "log10_prefactor": 11.8}], "SiH4*": [{"step": "SiH4* → SiH4(g)", "rev-vdW-DF2": [0.22, 0.22, 13.0, 13.1, 13.1], "r²SCAN+rVV10": [0.21, 0.21, 13.0, 13.1, 13.1], "optB88-vdW": [0.21, 0.21, 13.0, 13.1, 13.1], "RPBE": [-0.32, 0.0, 13.0, 13.1, 13.1], "log10_prefactor": 15.0}, {"step": "SiH4* → SiH3* + H*", "values": "as above"}, {"step": "SiH4* + F* → SiH3* + HF*", "rev-vdW-DF2": [0.35, 1.4, -0.8, 1.6, 3.4], "r²SCAN+rVV10": [0.38, 1.47, -1.6, 1.0, 2.9], "optB88-vdW": [0.44, 1.46, -1.5, 1.1, 2.9], "RPBE": [0.18, 1.38, -0.6, 1.8, 3.5], "bonds_at_the_saddle": "Si–H 1.81 Å, H–F 1.31 Å", "log10_prefactor": 13.9}], "H2*": [{"step": "H2* → H2(g)", "values": "as above"}, {"step": "H2* → 2 H*", "note": "Its top is the highest of several saddles.", "rev-vdW-DF2": [-0.77, 0.18, 8.2, 8.5, 8.7], "r²SCAN+rVV10": [-0.99, 0.16, 8.4, 8.7, 8.9], "optB88-vdW": [-0.72, 0.2, 8.0, 8.4, 8.6], "RPBE": [-0.57, 0.27, 7.2, 7.7, 8.1], "bonds_at_the_saddle": "H–H 0.77 Å", "log10_prefactor": 10.1}, {"step": "H2* + F* → HF* + H*", "rev-vdW-DF2": [0.72, 1.18, -3.2, -1.0, 0.5], "r²SCAN+rVV10": [0.73, 1.22, -3.6, -1.4, 0.2], "optB88-vdW": [0.8, 1.25, -3.9, -1.6, 0.0], "RPBE": [0.65, 1.33, -4.8, -2.3, -0.6], "bonds_at_the_saddle": "H–H 0.85 Å, H–F 1.43 Å", "log10_prefactor": 9.3}]}, "the_precursor_alone": {"about": "One dose and purge of the precursor on the clean face at 400 °C, in rev-vdW-DF2's simulation.", "gases_given_off_less_taken_up_per_nm2": {"SiF2(g)": 2.5, "TiF4(g)": -2.1, "TiF3(g)": 0.4, "SiF4(g)": 0.047}, "left_on_each_nm2": {"Si*": 3.5, "TiF*": 2.2}, "one_of_its_routes": "5/4 TiSi2(s) + TiF4(g) → 1/4 Ti5Si4(s) + TiF* + 3/2 SiF2(g)", "steps": [{"step": "TiF4(g) → TiF4*", "values": "as above"}, {"step": "TiF4* → TiF3* + F*", "values": "as above"}, {"step": "TiF3* → TiF2* + F*", "values": "as above"}, {"step": "TiF2* → TiF* + F*", "values": "as above"}, {"step": "5/6 TiSi2(s) → 1/6 Ti5Si4(s) + Si*", "times": "3/2", "reaction_energy_eV": {"rev-vdW-DF2": 0.17, "r²SCAN+rVV10": 0.1, "optB88-vdW": 0.05, "RPBE": 0.15}}, {"step": "Si* + F* → SiF*", "times": "3/2", "values": "as above"}, {"step": "SiF* + F* → SiF2*", "times": "3/2", "values": "as above"}, {"step": "SiF2* → SiF2(g)", "times": "3/2", "rev-vdW-DF2": [1.91, 1.91, -2.5, 0.8, 3.1], "r²SCAN+rVV10": [2.39, 2.39, -7.7, -3.4, -0.5], "optB88-vdW": [1.86, 1.86, -2.0, 1.3, 3.5], "RPBE": [1.52, 1.52, 1.7, 4.3, 6.1], "log10_prefactor": 17.6}]}, "by_thermodynamics": {"about": "Each reactant's most favourable overall reaction by itself or with the film, whatever its rate, among the calculated solids and this network's gases, by rev-vdW-DF2's free energy at 300 °C.", "TiF4": {"reaction": "2 TiSi2(s) + TiF4(g) → 3 TiSi(s) + SiF4(g)", "electronic energy, and free energy at 200, 300 and 400 °C with each gas at 1 bar, in eV": {"rev-vdW-DF2": [-0.56, -0.35, -0.31, -0.28], "r²SCAN+rVV10": [-1.02, -0.81, -0.77, -0.74], "optB88-vdW": [-0.76, -0.55, -0.51, -0.48], "RPBE": [-0.28, -0.07, -0.03, 0.01]}, "agreement": "The functionals agree on the sign at 300 °C, where they differ by up to 0.74 eV, or 183% of its mean size."}, "SiH4": {"reaction": "SiH4(g) → Si(s) + 2 H2(g)", "electronic energy, and free energy at 200, 300 and 400 °C with each gas at 1 bar, in eV": {"rev-vdW-DF2": [-0.24, -0.74, -0.84, -0.94], "r²SCAN+rVV10": [-0.18, -0.69, -0.78, -0.88], "optB88-vdW": [-0.2, -0.7, -0.8, -0.9], "RPBE": [0.0, -0.51, -0.6, -0.7]}, "agreement": "The functionals agree on the sign at 300 °C, where they differ by up to 0.24 eV, or 32% of its mean size."}, "H2": "none"}, "decomposition_in_the_gas": {"method": "Single points in Gaussian bases in our DFT code, on PBE0-D3(BJ) structures, for the single steps that a search with the learned potential OrbMol-v2 found likeliest. Saddles have transition-state theory's rates, and bonds that break without one a ceiling, from rejoining at every collision. The rates are for 10 Pa of the vapour in 100 Pa of N2, and are forward ones alone, so less is lost where the products rejoin. Surfaces, chains and routes of several steps aren't counted, and can be far faster. Against 5 measured rates of silanes' and aluminium alkyls' eliminations at high pressure, the rates were off by a mean factor of 18.1 in ωB97M-V, 19.8 in PBE0-D3(BJ) and 86.0 in r²SCAN-D4. As free-energy barriers, in ωB97M-V, 8 differences between them of over 0.2 eV (0.68 on average) were 29% off, and 100% had the right sign. So ωB97M-V missed our pass mark (tenfold, with differences under 50% off and 85% right in sign). No transition metal's rate was checked, nor the slowing at low pressure. These rates aren't in the simulation.", "TiF4": {"fastest_at_400_°C": "TiF4 → TiF3 + F", "log10 of a ceiling on the calculated channels' forward rate per second at 200, 300 and 400 °C": {"ωB97M-V": [-42.3, -32.2, -25.2], "PBE0-D3(BJ)": [-42.5, -32.3, -25.3], "r²SCAN-D4": [-46.8, -35.9, -28.3], "ωB97M(2)": [-43.5, -33.2, -26.0], "CCSD(T)": [-43.4, -33.1, -26.0]}}, "SiH4": {"fastest_at_400_°C": "SiH4 → SiH2 + H2", "doubts": ["This molecule is one of the check's. At 837 °C and high pressure, ωB97M-V's rate for single molecules is 7.4 times too slow."], "log10 of the calculated channels' forward rate per second at 200, 300 and 400 °C": {"ωB97M-V": [-13.9, -9.4, -6.3], "PBE0-D3(BJ)": [-14.8, -10.2, -6.9], "r²SCAN-D4": [-15.2, -10.5, -7.2], "ωB97M(2)": [-14.9, -10.2, -7.0], "CCSD(T)": [-14.4, -9.8, -6.7]}}, "H2": {"fastest_at_400_°C": "H2 → 2 H", "log10 of a ceiling on the calculated channels' forward rate per second at 200, 300 and 400 °C": {"ωB97M-V": [-39.8, -31.6, -25.8], "PBE0-D3(BJ)": [-38.0, -30.1, -24.5], "r²SCAN-D4": [-39.4, -31.3, -25.6], "ωB97M(2)": [-39.8, -31.6, -25.8], "CCSD(T)": [-40.2, -31.9, -26.1]}}}}, "simulated_growth": {"about": "Simulated every 25 °C. Growth is the metal's atoms a nm² in the last cycle, and counts from 0.15. It's unlimited, as in chemical vapour deposition, if it's over 30 or if a dose of the precursor by itself still deposits over a quarter as much after 200 to 1,900 s of it, on the shared steps, which lack any traps or routes that this cycle's add. That deposit may then still be changing, by tenfold or more. What one reactant deposits otherwise is named at about that share, and etching is a net loss of the metal. Such rates assume an endless supply of gas. Self-limited growth needn't be saturated, since the cycle may clear the residues that stop a reactant by itself. A window is where growth is self-limited, the metal's share of the deposit is within 9 at.% of the film's, the precursor doesn't go on depositing with its residues, and no foreign solid is named. One is named only if it's favoured at the end of every dose (in unlimited growth, of the precursor's), among the elements and the incomplete set of compounds, nearly all binary, that were calculated. The face also has to hold over one atom a nm² of each of its foreign elements, even if only in whole ligands, so a solid may be favoured within a window too. Of several, the one that gains most for each of its atoms is named, though another may be more stable. All four functionals put every checked deposition from a halide, a carbonyl or RuO4 too far uphill, by about half of its enthalpy's mean size, so a lack of growth, or etching, may be false even where they agree.", "doubt": "TiF3 leaves as fast as its vapour pressure in the model allows at 375 to 450 °C in r²SCAN+rVV10; 325 to 350 °C in optB88-vdW. That rate is an upper bound, and the pressure can be several powers of ten off, so any etching, onset or end of growth there is unsure. In rev-vdW-DF2 at 350 to 400 °C a dose converts or removes nearly all of the main solid in the one layer within reach, so with a deeper reach it might go on.", "rev-vdW-DF2": {"outcomes": {"50 to 175 °C": "no growth of TiSi2", "350 to 550 °C": "self-limited growth; a dose converts or removes nearly all of the main solid within reach, so the amounts may depend on that assumed depth", "575 to 650 °C": "etching; a dose converts or removes nearly all of the main solid within reach, so the amounts may depend on that assumed depth"}, "°C": [100, 150, 200, 250, 300, 350, 400], "Ti in a cycle": [0, 0.031, 0.38, 3.7, 5.2, 6.5, 6.3], "Si in a cycle": [0, 0.061, 0.76, 7.4, 10, 13, 13], "Ti from the precursor alone": [0, 0.029, 0, 0, 0, -0.015, "etches all within reach"], "at_175_°C_where_the_cycles_give_no_growth": {"left_on_each_nm2": {"Si*": 15, "F*": 0.22}}}, "r²SCAN+rVV10": {"outcomes": {"50 °C": "no growth of TiSi2, with solid TiF3 favoured", "75 to 175 °C": "no growth of TiSi2", "350 to 550 °C": "self-limited growth; a dose converts or removes nearly all of the main solid within reach, so the amounts may depend on that assumed depth", "575 to 650 °C": "etching; a dose converts or removes nearly all of the main solid within reach, so the amounts may depend on that assumed depth"}, "°C": [100, 150, 200, 250, 300, 350, 400], "Ti in a cycle": [0, 0, 0.33, 0.99, 3.8, 8.2, 10], "Si in a cycle": [0, 0.0072, 0.65, 2.0, 7.5, 16, 20], "Ti from the precursor alone": [0, 0, 0.01, -0.015, 0.005, 0, "etches all within reach"], "at_175_°C_where_the_cycles_give_no_growth": {"left_on_each_nm2": {"Si*": 14, "F*": 2.0, "TiF3*": 1.9, "TiF*": 0.48}}}, "optB88-vdW": {"outcomes": {"50 to 100 °C": "no growth of TiSi2", "225 to 500 °C": "self-limited growth; a dose converts or removes nearly all of the main solid within reach, so the amounts may depend on that assumed depth", "525 to 650 °C": "etching; a dose converts or removes nearly all of the main solid within reach, so the amounts may depend on that assumed depth"}, "°C": [100, 150, 200, 250, 300, 350, 400], "Ti in a cycle": [0.013, 0.89, 3.9, 8.1, 7.5, 6.7, 6.5], "Si in a cycle": [0.025, 1.8, 7.8, 16, 15, 13, 13], "Ti from the precursor alone": [0, 0, 0, 0, 0, -0.026, "etches all within reach"], "at_100_°C_where_the_cycles_give_no_growth": {"left_on_each_nm2": {"Si*": 14, "TiF3*": 1.2, "TiF*": 0.68, "F*": 0.16}}}, "RPBE": {"outcomes": {"50 to 650 °C": "no growth of TiSi2"}, "°C": [100, 150, 200, 250, 300, 350, 400], "Ti in a cycle": [0, 0, 0, 0, 0, 0, 0], "Si in a cycle": [0, 0, 0, 0, 0.017, 0, 0], "Ti from the precursor alone": [0, 0, 0, 0, 0, 0, 0], "at_400_°C_where_the_cycles_give_no_growth": {"left_on_each_nm2": {"Si*": 9.9}}}, "rev-vdW-DF2, if every adsorbate crowds every other": {"50 to 250 °C": "no growth of TiSi2", "425 °C": "self-limited growth; a dose converts or removes nearly all of the main solid within reach, so the amounts may depend on that assumed depth", "450 to 650 °C": "no growth of TiSi2"}, "rev-vdW-DF2, if a metal atom can join or leave the film with one halogen, as at a kink": {"50 to 175 °C": "no growth of TiSi2", "350 to 550 °C": "self-limited growth; a dose converts or removes nearly all of the main solid within reach, so the amounts may depend on that assumed depth", "575 to 650 °C": "etching; a dose converts or removes nearly all of the main solid within reach, so the amounts may depend on that assumed depth"}}, "one_simulated_cycle": {"about": "Cycle 3 of rev-vdW-DF2's simulation at 300 °C, on each nm². Only the largest amounts are given.", "doses": [{"dose": "TiF4", "gases_given_off_less_taken_up": {"TiF4(g)": -5.2, "SiF4(g)": 3.7, "SiF2(g)": 2.9}, "left_after_its_purge": {"Si*": 3.8, "TiF*": 0.11}, "change_in_solids": {"TiSi(s)": 5.6, "TiSi2(s)": -0.67, "Ti5Si4(s)": 0.032}}, {"dose": "SiH4", "gases_given_off_less_taken_up": {"H2(g)": 34, "SiH4(g)": -17, "SiF2(g)": 0.071}, "left_after_its_purge": {"Si*": 15}, "change_in_solids": {"TiSi2(s)": 5.9, "TiSi(s)": -5.6, "Ti5Si4(s)": -0.032}}, {"dose": "H2", "gases_given_off_less_taken_up": {}, "left_after_its_purge": {"Si*": 15}, "change_in_solids": {}}]}, "simulated_window_up_to_400_°C": {"rev-vdW-DF2": "200 to 400 °C", "r²SCAN+rVV10": "200 to 400 °C", "optB88-vdW": "125 to 400 °C", "RPBE": "none", "agreement": "The functionals disagree on whether there is one.", "rev-vdW-DF2, if every adsorbate crowds every other": "275 to 400 °C", "rev-vdW-DF2, if a metal atom can join or leave the film with one halogen, as at a kink": "200 to 400 °C"}}